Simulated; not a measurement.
{"formula": "AlRhO3", "space_group": "P6_3/mmc", "property": "large polarons", "method": {"name": "r²SCAN, by Fröhlich's model and Feynman's solution of it, from the band masses, the Born charges and the vibrations at Γ", "program": "dft", "known_error": "In our tests on six simple semiconductors and halides, the electrons' coupling lay within 20% of the value that follows from measurements in five (listed by Devreese, arXiv:cond-mat/0004497) and was half of it in CuCl (whose measured phonon we took from memory), and holes, edges of d or f bands and compounds of Pb, Bi or Po weren't tested."}, "notes": ["Masses are in electron masses, at the polar phonons' energy from each band edge, and α is the Fröhlich coupling. The model leaves out short-range forces, which can trap a carrier whatever its α.", "Here k is in the reciprocal vectors of the cell that is given.", "The remaining notes are on the crystal's structure and ground state.", "In our tests on compounds of Rh, Ir, Pd, Pt or Au with oxygen or a halogen, the gap in r²SCAN was typically 30 to 50% narrower than HSE06's, which may itself be too wide."], "values": {"electron_frohlich_coupling": 1.26, "electron_polaron_binding_meV": 106, "electron_polaron_mass_m_e": 1.8, "hole_frohlich_coupling": 3.33, "hole_polaron_binding_meV": null, "hole_polaron_mass_m_e": null, "mean_longitudinal_polar_phonon_meV": 83}, "structure": {"cell": {"a": 3.116, "c": 11.757}, "sites": [["Al", "2c", "1/3", "2/3", 0.25], ["Rh", "2a", 0, 0, 0], ["O", "2b", 0, 0, 0.25], ["O", "4f", "1/3", "2/3", 0.0861]], "relaxed_in": "r²SCAN", "starting_structure": "a calculated one from the Materials Project"}, "ground_state": {"method": "r²SCAN", "program": "dft", "energy_above_hull_meV_per_atom": 39, "magnetic_order": "none"}, "notes_on_the_results": {"notes": ["ε∞ is 5.57 and ε₀ is 10.1, and 1/ε∞ − 1/ε₀, as a mean over directions, is 0.0829. The longitudinal polar modes that screen most lie between 61 and 97 meV.", "Electrons, at a point near k = (0.28, 0, 0): the conductivity mass is 1.4, and α uses ⟨√m⟩² = 1.4. Summed over the polar modes, α is 1.26, and with a mean phonon of 83 meV the length √(ħ/2mω) is 5.7 Å. That is only a few atomic spacings, so the model's values are rough. The polaron is bound by 106 meV, and its mass is 1.8.", "Holes, at a point near k = (0.1, 0, 0): the conductivity mass is 9.1, and α uses ⟨√m⟩² = 11. Summed over the polar modes, α is 3.33, and with a mean phonon of 83 meV the length √(ħ/2mω) is 2.0 Å. The polaron is bound by 290 meV, and its mass is 28. With the band's anisotropy, the coupling is taken to add to the polaron's mass as α = 4.46 would in a round band. By direction and band, the masses run from about 4.8 to 26 or more, so one mass stands for them only roughly. The polaron's binding and mass count as no value, and α is rough, since the length is too short for a model that treats the crystal as a continuum. Another valley at a point near k = (0.27, 0.27, 0), 0.10 eV further from the gap, is left out.", "The remaining notes are on the crystal's structure and ground state.", "The crystal lies 39 meV per atom above another structure of this formula, one from our own calculations in space group P6_3/mmc too but with its atoms arranged differently."]}, "run_times": {"this_property": ["r²SCAN DFPT Γ-point phonons, permittivity and Born charges with their ground state (10 atoms, 243 k-points, further k-points of its own for the field's response): 20 s on 16 vCPUs (Intel Xeon).", "r²SCAN single point with band energies, 7 runs (10 atoms, 128 k-points): from 4 s (bands at 1 k-point) to 7 s (bands at 92 k-points) on 4 vCPUs (Intel Xeon), summing to 40 s.", "Together these used 8.0 vCPU-minutes."]}}